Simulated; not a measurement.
{"formula": "Ag3SiTe4", "space_group": "I-42m", "property": "relaxed structure and formation energy", "method": {"name": "r²SCAN+rVV10", "program": "dft", "known_error": "On compounds with a large volume per atom in our tests, it missed measured formation enthalpies by 0.06 eV per atom and volumes by 1.7% on average. Its competing phases and elements may have used one too. Put on one zero, their energies agreed within 0.13 meV per atom in nine of ten, but about one magnetic run in fifty ended in another state."}, "notes": ["A learned potential took the relaxation's first steps, and DFT finished it. No distortion of lower symmetry was looked for, except any that an order of spins or orbitals brings, so the crystal may be unstable against one.", "The values with spin–orbit coupling rest on a further run, with no atom moved. All the others leave it out.", "The hull is built from a list of measured and predicted phases of these elements, in the same method. Most of those were relaxed by a learned potential and then loosely by DFT, which in a few left the potential's cell as it was.", "In our tests the cohesive energies of 22 transition metals missed by 0.4 eV per atom on average, and a compound carries its elements' errors in proportion.", "The states at the Fermi level are averaged over about 0.1 eV.", "A label such as Ag1 counts that element's sites, in the structure's order.", "The formation energy is relative to fcc Ag, diamond Si and trigonal Te.", "Our list of phases has no other structure of this formula, so none was compared."], "values": {"formation_energy_eV_per_atom": -0.049, "energy_above_hull_meV_per_atom": 30, "cohesive_energy_eV_per_atom": 3.09, "band_gap_eV": 0.0, "states_at_fermi_level_per_eV_per_atom": 0.74, "unenhanced_sommerfeld_coefficient_mJ_per_K2_per_mol_of_atoms": 1.74, "density_g_per_cm3": 5.97, "volume_Å3_per_atom": 29.95, "magnetic_order": "none", "formation_energy_with_spin_orbit_eV_per_atom": -0.046, "band_gap_with_spin_orbit_eV": 0.0, "states_at_fermi_level_with_spin_orbit_per_eV_per_atom": 0.63, "dimensions_of_bonding": 3, "is_polar": false, "nearest_neighbours_Å": {"Si–Te": 2.53, "Ag–Te": 2.74}, "neighbours": {"Ag1": "4 Te at 2.77 Å [AgTe₄ tetrahedron, angles 107 to 115°]", "Ag2": "4 Te at 2.74 Å [AgTe₄ tetrahedron]", "Si": "4 Te at 2.53 Å [SiTe₄ tetrahedron]", "Te": "1 Si at 2.53 Å and 3 Ag (2 at 2.74 and 1 at 2.77 Å)"}, "lowest_mixture_of_other_formulas": [{"formula": "Ag8SiTe6", "space_group": "Pmn2_1", "share_of_atoms": 0.703, "formation_energy_eV_per_atom": -0.085, "structure_is_from": "Alexandria"}, {"formula": "SiTe2", "space_group": "P2_1/c", "share_of_atoms": 0.234, "formation_energy_eV_per_atom": -0.082, "structure_is_by_analogy": true}, {"formula": "Te", "share_of_atoms": 0.062}], "energy_above_that_mixture_meV_per_atom": 30}, "structure": {"cell": {"a": 6.213, "c": 12.415}, "sites": [["Ag", "2a", 0, 0, 0], ["Ag", "4d", 0, 0.5, 0.25], ["Si", "2b", 0, 0, 0.5], ["Te", "8i", 0.2339, 0.2339, 0.381]], "relaxed_in": "r²SCAN+rVV10", "before_relaxation": {"source": "a calculated one from the Alexandria database", "space_group": "I-42m", "cell": {"a": 6.306, "c": 12.585}, "sites": [["Ag", "2a", 0, 0, 0], ["Ag", "4d", 0, 0.5, 0.25], ["Si", "2b", 0, 0, 0.5], ["Te", "8i", 0.2336, 0.2336, 0.3811]]}}, "notes_on_the_results": {"notes": ["Through its 4 Te, each Ag shares corners with 8 Ag (Ag–Te–Ag 106 to 107°) and 4 Si. Through its 4 Te, Si shares corners with 12 Ag.", "The relaxed crystal is itself among the listed phases, one from Alexandria.", "No lower state came from starting with parallel or opposed spins."]}, "run_times": {"relaxation_and_ground_state": ["The learned potential PET-MAD, first guess at the structure, which DFT may not use (8 atoms): 14 s on 4 vCPUs (Intel Xeon).", "r²SCAN+rVV10 single point, 9 runs (8 atoms): from 9 s to 22 s (both of those: 147 k-points, spin-polarised, light settings) on 4 vCPUs, summing to 2.3 min.", "r²SCAN+rVV10 single point, 3 runs (16 atoms, 64 k-points, spin-polarised, light settings): 10 to 16 s each on 16 vCPUs (AMD EPYC), summing to 37 s.", "r²SCAN+rVV10 relaxation (8 atoms, 147 k-points, 5 steps): 14 s on 4 vCPUs (AMD EPYC 9R45).", "r²SCAN+rVV10 single point with band energies (8 atoms, 200 k-points, bands at 102 k-points): 56 s on 4 vCPUs (Intel Xeon Platinum 8259CL).", "r²SCAN+rVV10 single point with density of states (8 atoms, 75 k-points, 600-point k-mesh for the density of states): 37 s on 4 vCPUs (Intel Xeon Platinum 8259CL).", "r²SCAN+rVV10+SOC single point with density of states (8 atoms, 75 k-points, 600-point k-mesh for the density of states): 19 s on 16 vCPUs (AMD EPYC).", "Together these used 32 vCPU-minutes."]}}